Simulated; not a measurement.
{"formula": "VFePd6", "space_group": "P4/mmm", "property": "magnetic moments under pressure", "method": {"name": "r²SCAN, from cells of slightly less and more volume with the shape and atoms relaxed, at 0 K", "program": "dft", "known_error": "In our tests of r²SCAN on three strongly magnetic metals, the net moment's fall with pressure was within 12% of the measured one in two of them, but three times too small in YFe₂, and in 29 crystals whose d ln m/d ln V was 1 or more, another meta-GGA found no magnetic order in half, and typically differed by a factor of two in the rest."}, "notes": ["The remaining notes are on the crystal's structure and ground state.", "r²SCAN puts the magnetic metals Cr, Fe and Co too low in energy beside many of their compounds, so one that has been made can seem unstable, most of all where that element is among its competing phases.", "r²SCAN can give a metal moments that are too large, or that the real one lacks, and can choose the wrong order."], "structure": {"cell": {"a": 3.857, "c": 7.767}, "sites": [["V", "1a", 0, 0, 0], ["Fe", "1b", 0, 0, 0.5], ["Pd", "1c", 0.5, 0.5, 0], ["Pd", "1d", 0.5, 0.5, 0.5], ["Pd", "4i", 0, 0.5, 0.2495]], "relaxed_in": "r²SCAN", "starting_structure": "a calculated one from the Alexandria database"}, "values": {"log_moment_slope_with_log_volume": 0.51, "hydrostatic_bulk_modulus_GPa": 187}, "ground_state": {"method": "r²SCAN", "program": "dft", "energy_above_hull_meV_per_atom": 1, "magnetic_order": "ferromagnetic"}, "notes_on_the_results": {"notes": ["With 2% less and more volume (steps of 0.02 in ln V), and the shape and atoms relaxed, in the same magnetic order, the pressure changes by +3.94 and −3.54 GPa, which is a bulk modulus of 187 GPa. Each 1% of volume changes a by 0.32% and c by 0.36%.", "The integral of the spin density's size, which is 0.82 μB per atom, changes by −1.08% when squeezed and by +0.98% when stretched, so d ln m/d ln V is 0.51. The net moment changes by −0.057 and +0.052 μB per formula unit."]}, "run_times": {"this_property": ["r²SCAN relaxation in a fixed cell, 5 runs (8 atoms, 810 k-points, spin-polarised): from 14 s (1 step) to 24 s (3 steps) on 16 vCPUs (AMD EPYC), summing to 92 s."]}}